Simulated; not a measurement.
{"formula": "Cs2Li2HfTe4", "space_group": "C222", "property": "spin–orbit splittings at the band edges", "method": {"name": "r²SCAN with spin–orbit coupling", "program": "dft", "known_error": "In our tests on 11 semiconductors with no atom heavier than tellurium, r²SCAN's split-off energies were typically 5% under the measured ones (in Carrier and Wei, arXiv:cond-mat/0403409), while its gaps are usually too narrow, and its spin splittings have had only one test against measurement (Sakano et al., arXiv:1205.3005)."}, "notes": ["The bands, and so the gap, were made self-consistent with spin–orbit coupling, with no atom moved.", "Coordinates of k are in the reciprocal axes of the conventional cell.", "The remaining notes are on the crystal's structure and ground state.", "The gap in r²SCAN+rVV10 is typically 20 to 30% too narrow, by our tests."], "structure": {"cell": {"a": 6.691, "b": 14.923, "c": 6.681}, "sites": [["Cs", "4k", 0.25, 0.25, 0.2625], ["Li", "2a", 0, 0, 0], ["Li", "2c", 0.5, 0, 0.5], ["Hf", "2b", 0, 0.5, 0], ["Te", "8l", 0.2387, 0.3983, 0.7627]], "relaxed_in": "r²SCAN+rVV10", "starting_structure": "a calculated one, made by putting other elements into a structure from the Materials Project or the Crystallography Open Database and relaxing it with the learned potential PET-OMat"}, "values": {"r²SCAN_gap_without_the_coupling_eV": 2.16, "r²SCAN_gap_with_the_coupling_eV": 2.11, "valence_top_at": "zone-boundary point k = (0, 0, 0.5)", "conduction_bottom_at": "near k = (0, 0.96, 0)", "valence_spin_splitting_meV": 0, "valence_spin_splitting_coefficient_α_eV_Å": 0.11, "conduction_spin_splitting_meV": 3, "conduction_spin_splitting_coefficient_α_eV_Å": 0.09}, "ground_state": {"method": "r²SCAN+rVV10", "program": "dft", "energy_above_hull_meV_per_atom": 0, "magnetic_order": "none"}, "notes_on_the_results": {"notes": ["Without the coupling, neither edge is a threefold level that lies clear of the other bands, so no split-off energy is given.", "Spins at the valence edge: the band's two branches lie within 1 meV of each other. Near the zone-boundary point k = (0, 0, 0.5) they part by 2αk, with a linear coefficient α of 0.11 eV Å along [0 0 1], 0.05 along [1 0 0], and next to nothing at right angles to both. The spins point towards the point or away from it, in a radial pattern. Their component along any one axis makes up at most 84% of their squared length, with each direction of k weighted by its splitting squared. Rashba's pattern makes up 0% of the spins' squared length, with the same weights.", "Spins at the conduction edge: the band's two branches lie 3.0 meV apart. The edge lies 0.018 Å⁻¹ from the zone-boundary point k = (0, 1, 0), where time reversal makes them meet, and under 1 meV lower than the band there. Near that point they part by 2αk, with a linear coefficient α of 0.09 eV Å across [0 0 1] and next to nothing along it. The spins point towards the point or away from it, in a radial pattern, one way where k lies along [0 0 1] and the other way where it lies across that. Their component along any one axis makes up at most 51% of their squared length, with each direction of k weighted by its splitting squared. Rashba's pattern makes up 0% of the spins' squared length, with the same weights."]}, "run_times": {"this_property": ["r²SCAN single point, 2 runs (9 atoms): 9 s (36 k-points) and 19 s (128 k-points) on 4 vCPUs (AMD EPYC).", "r²SCAN single point with band energies, 3 runs (9 atoms, 36 k-points): from 8 s (bands at 8 k-points) to 23 s (bands at 51 k-points) on 4 vCPUs (AMD EPYC), summing to 42 s.", "r²SCAN+SOC single point with band energies (9 atoms, 36 k-points, with a search for the band edges over many further k-points): 55 s on 16 vCPUs (Intel Xeon).", "Together these used 19 vCPU-minutes."]}}